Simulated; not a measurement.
{"formula": "NiNb2Te2O10", "space_group": "P-1", "property": "magnetic ground state among collinear orders", "method": {"name": "r²SCAN+U (U = 2.4 eV on Ni)", "program": "dft", "known_error": "On oxides and halides with a U in our tests, it told rightly whether a magnet has a net moment or is an antiferromagnet in 158 of 184, missed measured ordered moments by 0.3 μB on average, and gave an order to 10 of 11 that really have none. Its competing phases and elements may have used any of our builds. Put on one zero, their energies agreed within 0.13 meV per atom in nine of ten, but about one magnetic run in fifty ended in another state."}, "notes": ["The moments are spins alone, and a site's is that within a sphere whose radius is about 0.4 of its atom's shortest bond.", "The values with spin–orbit coupling rest on a further run, with no atom moved and the spins started along c. All the others leave it out.", "In our tests on oxides of divalent Mn or Ni, the gap in r²SCAN with a U was mostly too narrow, by up to 1.8 eV."], "caution": "Some of these results are doubtful; see the notes after them.", "structure": {"cell": {"a": 4.976, "b": 6.581, "c": 6.621, "alpha": 83.35, "beta": 71.04, "gamma": 68.72}, "sites": [["Ni", "1a", 0, 0, 0], ["Nb", "2i", 0.3535, 0.3814, 0.8713], ["Te", "2i", 0.2761, 0.2078, 0.4044], ["O", "2i", 0.019, 0.2995, 0.0345], ["O", "2i", 0.28, 0.4006, 0.5975], ["O", "2i", 0.3072, 0.9693, 0.6722], ["O", "2i", 0.3259, 0.8681, 0.1547], ["O", "2i", 0.3967, 0.4153, 0.1794]], "relaxed_in": "r²SCAN+U (U = 2.4 eV on Ni)", "starting_structure": "a calculated one from the Open Quantum Materials Database"}, "values": {"magnetic_order": "antiferromagnetic", "kind_of_order_is_decided_in_this_method": true, "net_moment_μB_per_formula_unit": 0.0, "site_moments_μB": {"Ni": [1.72, -1.72]}, "with_spin_orbit": {"sizes_of_spin_moments_μB": {"Ni": 1.72}}, "without_it_on_the_same_k_points": {"sizes_of_spin_moments_μB": {"Ni": 1.72}}, "list_of_orders": [{"order": "the ground state's order (spins opposed in none of the Ni–Ni pairs at 4.98 Å, all at 6.58 Å and all at 6.62 Å)", "energy_meV_per_magnetic_atom": -4.1}, {"order": "spins opposed in all of the Ni–Ni pairs at 4.98 Å, all at 6.58 Å and none at 6.62 Å", "energy_meV_per_magnetic_atom": -3.1}, {"order": "spins opposed in none of the Ni–Ni pairs at 4.98 Å, none at 6.58 Å and all at 6.62 Å", "energy_meV_per_magnetic_atom": -2.2}, {"order": "spins opposed in all of the Ni–Ni pairs at 4.98 Å, none at 6.58 Å and none at 6.62 Å", "energy_meV_per_magnetic_atom": -2.1}, {"order": "parallel spins", "energy_meV_per_magnetic_atom": 0}]}, "ground_state": {"method": "r²SCAN+U", "program": "dft", "energy_above_hull_meV_per_atom": 10}, "notes_on_the_results": {"notes": ["By their coarse meshes of k-points, the list's energies can be several meV off.", "Spins are parallel out to 4.98 Å, and opposed in all of the Ni–Ni pairs at 6.58 Å and in all at 6.62 Å. The spins form alternating (0 1 −1) layers, 4.4 Å apart.", "This is the lowest state found from nine collinear starts. The list's distances and energies, per Ni, are from rougher runs with fewer k-points, on the structure relaxed from parallel spins. With the full k-points, and relaxed only where that promised a gain, this state lies 4.1 meV per Ni below parallel spins. Relaxing this order promised next to no gain, so its structure is the one to which the parallel start relaxed. In rougher runs, whose k-points may differ, another magnetic order lies only 1.9 meV per Ni above the one that is given, and has a gap in r²SCAN+U that is about 0.3 eV narrower. The list leaves out further states, from −2.1 up."]}}